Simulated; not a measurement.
{"formula": "MnRuO4", "space_group": "I4_1md", "property": "Mössbauer parameters", "of": {"nucleus": "99Ru"}, "method": {"name": "r²SCAN", "program": "dft", "known_error": "In our tests its isomer shifts missed 11 measured ones by 0.06 mm/s on average, of a range of 1.9."}, "notes": ["The parameters are for atoms at rest. Velocities are for the γ ray of 89.4 keV. They are calculated without the U, on the structure and in the magnetic order that r²SCAN+U gave. The coupling is eQVzz, for the excited level's tabulated quadrupole moment Q of +231 mb (Stone, IAEA, INDC(NDS)-0833, 2021).", "The hyperfine field rests on the calculated magnetic order, leaves out its orbital and dipolar parts, which can be as large, and isn't given as a value. In our tests on two oxides, with parallel spins, it was 0.9 and 2.9 times the measured one.", "The isomer shift is against Ru metal, from the density at the nucleus by a straight line that is fitted to the measured shifts of 11 sites. Four of those are complex ions, which we calculated in salts of our own choice. We haven't compared this nucleus's calculated couplings with measured ones.", "The gradients are those of the magnetic state, whose order, uneven filling of the orbitals or slight distortion can give a site a gradient or an asymmetry that the structure's symmetry forbids.", "The gradient at Ru depends on how its open d shell is filled, which spin–orbit coupling, left out here, can change. In our tests on four salts of Fe with nearly degenerate d orbitals, the splittings were mostly 1.6 to 3 times too large.", "A range runs over a site's atoms, which the magnetic state makes differ.", "The remaining notes are on the crystal's structure and ground state.", "r²SCAN+U can choose the wrong magnetic order, or give one to a crystal that really has none."], "caution": "The crystal's structure or ground state is in some doubt; see the notes after the results.", "structure": {"cell": {"a": 6.367, "c": 5.952}, "sites": [["Mn", "4a", 0, 0, 0], ["Ru", "4a", 0, 0, 0.499], ["O", "8b", 0, 0.1946, 0.2414], ["O", "8b", 0, 0.196, 0.7529]], "relaxed_in": "r²SCAN+U (U = 1.7 eV on Mn)", "starting_structure": "a calculated one from the Alexandria database"}, "values": {"sites": {"Ru": {"isomer_shift_mm_per_s": {"from": -0.18, "to": -0.15}, "quadrupole_coupling_mm_per_s": {"from": 0.88, "to": 1.04}, "Vzz_1e21_V_per_m2": {"from": 11.4, "to": 13.5}, "asymmetry": {"from": 0.11, "to": 0.44}, "Vzz_axis": "at right angles to c (towards a neighbouring O)", "contact_hyperfine_field_T": null}}}, "ground_state": {"method": "r²SCAN+U", "program": "dft", "energy_above_hull_meV_per_atom": 8, "magnetic_order": "ferrimagnetic", "kind_of_order_is_decided_in_this_method": false}, "notes_on_the_results": {"notes": ["At Ru the calculation gives a contact hyperfine field of −26.5 to +37.9 T, counted as positive along the crystal's net spin moment.", "By Löwdin's projections, Ru's d orbitals hold 6.17 electrons, and dxy + dx²−y² − (dxz + dyz)/2 − dz² is +0.50, with z along the axis of Vzz. These counts move charge from anions to cations, so they compare only between sites with like neighbours, and to about 0.03 electron. A positive imbalance makes Vzz more positive, but uneven p orbitals, which aren't counted, often outweigh it.", "The remaining notes are on the crystal's structure and ground state.", "The magnetic order is undecided, since a last start reached a state below the one that is given, and no other orders were tried there.", "Relaxed from the opposed order's symmetrised structure and larger moments, the crystal reaches a state with opposed spins that lies 3.8 meV per Mn or Ru atom below the state that is given. That shifts atoms by up to 0.04 Å, and the gain includes any tilts or other moves that come with it.", "In its magnetic order, a distortion shifts atoms by up to 0.01 Å, which is averaged out in the structure that is given.", "The electrons with a U may settle in several states, and this is the lowest that a search found in this cell.", "The crystal comes out as a metal with its U, which suits insulators: a U favours moments, and an order of charges or orbitals that would open a gap can be missed.", "The ground state leaves out spin–orbit coupling, which is strong on Ru, and can change or remove the moments, and with them the order and any gap."]}, "run_times": {"this_property": ["r²SCAN single point (12 atoms, 72 k-points, spin-polarised): 24 s on 4 vCPUs (AMD EPYC).", "r²SCAN single point, 2 runs (12 atoms, 9×9×9 k-mesh, spin-polarised): 54 to 60 s each on 16 vCPUs (AMD EPYC).", "r²SCAN single point with electric field gradients, 2 runs (12 atoms, spin-polarised): 60 s (9×9×9 k-mesh) and 92 s (1,536 k-points) on 16 vCPUs (AMD EPYC).", "Together these used 73 vCPU-minutes."]}}